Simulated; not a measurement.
{"material": "amorphous Sr₀.₆Si₀.₄O₁.₀₂N₀.₂₅ on GaN", "family": "amorphous insulators on GaN and silicon carbide", "design": {"channel": "GaN", "host": "Sr", "guest": "Si", "share": 0.4, "nitrogen": 0.2}, "what": "one periodic stack of amorphous Sr₀.₆Si₀.₄O₁.₀₂N₀.₂₅ and GaN(0001), with two interfaces", "formula": "Ga120Sr30H18N134O58Si20", "method": "Quenched from the melt with the learned potential PET-MAD, and partly relaxed in r²SCAN with the channel's inner planes held. The barriers use this stack's line-up, HSE06 edges for the channel, and dielectric-dependent PBE0 edges for the vibrating glass. The channel is two mirrored halves, whose backs are capped with hydrogen and face each other across a gap.", "check_against_measurements": {"summary": "Barriers for holes were compared with 18 photoemission values from three groups, mostly of simple oxides on GaN. A change of insulator within one group's values was 0.63 eV off, against 1.03 eV for predicting no change, but among the metal oxides alone it was hardly better than predicting no change. Barriers for electrons failed the same check (1.6 eV off, no better than no change), and oxynitrides, the interface's own dipole and the other properties are unchecked.", "properties": {"barrier for holes": {"bar": "missed, with an error in a change of 0.63 eV, where 0.5 was allowed and predicting no change gives 1.03", "least_change_taken_as_resolved": "0.65 eV"}}, "failed": {"barrier for electrons": "an error in a change of 1.63 eV, against a bar of 0.50 and 1.60 for predicting no change"}}, "known_limit": "Against 12 measured cases on GaN and SiC, ten of this method's conduction edges were within about 0.8 eV, as often high as low. MgO's was about 3 eV too low, and that of an oxide of Al and Ti 1.5 eV too high. So a change in the barrier for electrons between insulators was no better than predicting none.", "caveats": ["By our own rule, a cell is partly crystallised if its cations' strongest Bragg peak is over half a perfect crystal's. Glassy ones have 0.15 to 0.4 of it, and some lie between.", "The hybrid's gaps of these glasses can miss those of real films by about 2 eV either way. Silica's is 9.9 eV against a measured 8.9 (Afanas'ev and Stesmans, 2000), and MgO's barriers on GaN are 2.3 eV for holes and 0.1 for electrons, against a measured 1.2 and 2.8 (Supardan and colleagues, 2019)."], "quench_ps": 13.8, "partly_crystallised": false, "strongest_bragg_peak_of_the_cations": 0.165, "barriers_ev": {"electrons": 1.037, "holes": 0.627}, "r2scan_gap_at_one_k_point_ev": 0.009, "largest_force_left_ev_angstrom": 0.32, "structure_from_learned_potential": {"lattice_angstrom": [[9.567, 5.524, 0.0], [-9.567, 5.524, 0.0], [0.0, 0.0, 49.737]], "sites_fractional": [["Ga", 0.999, 0.5024, 0.5627], ["Ga", 0.1788, 0.8291, 0.5646], ["Ga", 0.0052, 0.9941, 0.562], ["Ga", 0.1713, 0.3437, 0.5646], ["Ga", 0.3242, 0.6837, 0.5646], ["Ga", 0.3353, 0.1747, 0.5641], ["Ga", 0.5007, 0.503, 0.563], ["Ga", 0.6578, 0.8286, 0.5685], ["Ga", 0.5045, 0.0037, 0.5552], ["Ga", 0.6597, 0.3336, 0.5673], ["Ga", 0.8325, 0.6682, 0.5639], ["Ga", 0.8458, 0.1639, 0.5656], ["N", 0.1592, 0.6621, 0.5479], ["N", 0.3357, 0.0058, 0.5513], ["N", 0.1648, 0.17, 0.5522], ["N", 0.335, 0.5135, 0.553], ["N", 0.4994, 0.8339, 0.5506], ["N", 0.4992, 0.3355, 0.5501], ["N", 0.6668, 0.6716, 0.5519], ["N", 0.8326, 0.9914, 0.5536], ["N", 0.6771, 0.1706, 0.5536], ["N", 0.8275, 0.4974, 0.5526], ["N", 0.0086, 0.8306, 0.5515], ["N", 0.0, 0.3341, 0.5518], ["Ga", 0.1659, 0.6658, 0.5102], ["Ga", 0.3308, 0.0004, 0.5109], ["Ga", 0.1666, 0.1677, 0.5118], ["Ga", 0.3335, 0.5021, 0.5124], ["Ga", 0.5001, 0.8302, 0.5109], ["Ga", 0.5005, 0.3338, 0.5116], ["Ga", 0.6667, 0.6676, 0.5123], ["Ga", 0.8321, 0.9979, 0.5125], ["Ga", 0.6711, 0.1707, 0.5116], ["Ga", 0.8323, 0.4997, 0.5124], ["Ga", 0.0009, 0.8318, 0.5117], ["Ga", 0.0004, 0.3338, 0.512], ["N", 0.0, 0.5, 0.499], ["N", 0.1667, 0.8333, 0.499], ["N", 0.0, 0.0, 0.499], ["N", 0.1667, 0.3333, 0.499], ["N", 0.3333, 0.6667, 0.499], ["N", 0.3333, 0.1667, 0.499], ["N", 0.5, 0.5, 0.499], ["N", 0.6667, 0.8333, 0.499], ["N", 0.5, 0.0, 0.499], ["N", 0.6667, 0.3333, 0.499], ["N", 0.8333, 0.6667, 0.499], ["N", 0.8333, 0.1667, 0.499], ["Ga", 0.0, 0.5, 0.4597], ["Ga", 0.1667, 0.8333, 0.4597], ["Ga", 0.0, 0.0, 0.4597], ["Ga", 0.1667, 0.3333, 0.4597], ["Ga", 0.3333, 0.6667, 0.4597], ["Ga", 0.3333, 0.1667, 0.4597], ["Ga", 0.5, 0.5, 0.4597], ["Ga", 0.6667, 0.8333, 0.4597], ["Ga", 0.5, 0.0, 0.4597], ["Ga", 0.6667, 0.3333, 0.4597], ["Ga", 0.8333, 0.6667, 0.4597], ["Ga", 0.8333, 0.1667, 0.4597], ["N", 0.1667, 0.6667, 0.4468], ["N", 0.3333, 1.0, 0.4468], ["N", 0.1667, 0.1667, 0.4468], ["N", 0.3333, 0.5, 0.4468], ["N", 0.5, 0.8333, 0.4468], ["N", 0.5, 0.3333, 0.4468], ["N", 0.6667, 0.6667, 0.4468], ["N", 0.8333, 1.0, 0.4468], ["N", 0.6667, 0.1667, 0.4468], ["N", 0.8333, 0.5, 0.4468], ["N", 0.0, 0.8333, 0.4468], ["N", 1.0, 0.3333, 0.4468], ["Ga", 0.1667, 0.6667, 0.4075], ["Ga", 0.3333, 1.0, 0.4075], ["Ga", 0.1667, 0.1667, 0.4075], ["Ga", 0.3333, 0.5, 0.4075], ["Ga", 0.5, 0.8333, 0.4075], ["Ga", 0.5, 0.3333, 0.4075], ["Ga", 0.6667, 0.6667, 0.4075], ["Ga", 0.8333, 1.0, 0.4075], ["Ga", 0.6667, 0.1667, 0.4075], ["Ga", 0.8333, 0.5, 0.4075], ["Ga", 0.0, 0.8333, 0.4075], ["Ga", 1.0, 0.3333, 0.4075], ["N", 0.0, 0.5, 0.3946], ["N", 0.1667, 0.8333, 0.3946], ["N", 0.0, 0.0, 0.3946], ["N", 0.1667, 0.3333, 0.3946], ["N", 0.3333, 0.6667, 0.3946], ["N", 0.3333, 0.1667, 0.3946], ["N", 0.5, 0.5, 0.3946], ["N", 0.6667, 0.8333, 0.3946], ["N", 0.5, 0.0, 0.3946], ["N", 0.6667, 0.3333, 0.3946], ["N", 0.8333, 0.6667, 0.3946], ["N", 0.8333, 0.1667, 0.3946], ["Ga", 0.0, 0.5, 0.3552], ["Ga", 0.1667, 0.8333, 0.3552], ["Ga", 0.0, 0.0, 0.3552], ["Ga", 0.1667, 0.3333, 0.3552], ["Ga", 0.3333, 0.6667, 0.3552], ["Ga", 0.3333, 0.1667, 0.3552], ["Ga", 0.5, 0.5, 0.3552], ["Ga", 0.6667, 0.8333, 0.3552], ["Ga", 0.5, 0.0, 0.3552], ["Ga", 0.6667, 0.3333, 0.3552], ["Ga", 0.8333, 0.6667, 0.3552], ["Ga", 0.8333, 0.1667, 0.3552], ["N", 0.1667, 0.6667, 0.3424], ["N", 0.3333, 1.0, 0.3424], ["N", 0.1667, 0.1667, 0.3424], ["N", 0.3333, 0.5, 0.3424], ["N", 0.5, 0.8333, 0.3424], ["N", 0.5, 0.3333, 0.3424], ["N", 0.6667, 0.6667, 0.3424], ["N", 0.8333, 1.0, 0.3424], ["N", 0.6667, 0.1667, 0.3424], ["N", 0.8333, 0.5, 0.3424], ["N", 0.0, 0.8333, 0.3424], ["N", 1.0, 0.3333, 0.3424], ["H", 0.3333, 1.0, 0.3219], ["H", 0.1667, 0.1667, 0.3219], ["H", 0.3333, 0.5, 0.3219], ["H", 0.5, 0.8333, 0.3219], ["H", 0.6667, 0.6667, 0.3219], ["H", 0.6667, 0.1667, 0.3219], ["H", 0.8333, 0.5, 0.3219], ["H", 0.0, 0.8333, 0.3219], ["H", 1.0, 0.3333, 0.3219], ["Ga", 0.997, 0.4978, 0.0004], ["Ga", 0.1751, 0.8349, 0.0027], ["Ga", 0.0052, 0.9978, 0.9955], ["Ga", 0.1641, 0.3397, 0.9982], ["Ga", 0.3394, 0.6676, 0.9991], ["Ga", 0.3326, 0.1663, 0.0001], ["Ga", 0.4971, 0.4892, 0.9994], ["Ga", 0.6681, 0.8346, 0.9998], ["Ga", 0.5048, 0.001, 0.0008], ["Ga", 0.6617, 0.3273, 0.0013], ["Ga", 0.8333, 0.6671, 0.0084], ["Ga", 0.8354, 0.1642, 0.0017], ["N", 0.1669, 0.6623, 0.0125], ["N", 0.3397, 0.0029, 0.014], ["N", 0.1639, 0.1701, 0.0111], ["N", 0.3344, 0.497, 0.012], ["N", 0.5037, 0.8343, 0.0135], ["N", 0.4985, 0.3296, 0.0144], ["N", 0.6628, 0.6636, 0.0114], ["N", 0.8398, 0.9968, 0.0122], ["N", 0.6702, 0.1667, 0.0138], ["N", 0.8305, 0.4975, 0.0131], ["N", 0.0033, 0.8328, 0.0133], ["N", 0.999, 0.3337, 0.0129], ["Ga", 0.1673, 0.6659, 0.0521], ["Ga", 0.3355, 0.0017, 0.0528], ["Ga", 0.166, 0.1674, 0.0511], ["Ga", 0.3328, 0.499, 0.0517], ["Ga", 0.5001, 0.8336, 0.0524], ["Ga", 0.4991, 0.3325, 0.0528], ["Ga", 0.6632, 0.6663, 0.0529], ["Ga", 0.8351, 0.9994, 0.0517], ["Ga", 0.6668, 0.166, 0.0527], ["Ga", 0.8331, 0.4974, 0.0534], ["Ga", 0.0027, 0.8365, 0.0532], ["Ga", 0.0006, 0.333, 0.0524], ["N", 0.0, 0.5, 0.0651], ["N", 0.1667, 0.8333, 0.0651], ["N", 0.0, 0.0, 0.0651], ["N", 0.1667, 0.3333, 0.0651], ["N", 0.3333, 0.6667, 0.0651], ["N", 0.3333, 0.1667, 0.0651], ["N", 0.5, 0.5, 0.0651], ["N", 0.6667, 0.8333, 0.0651], ["N", 0.5, 0.0, 0.0651], ["N", 0.6667, 0.3333, 0.0651], ["N", 0.8333, 0.6667, 0.0651], ["N", 0.8333, 0.1667, 0.0651], ["Ga", 0.0, 0.5, 0.1044], ["Ga", 0.1667, 0.8333, 0.1044], ["Ga", 0.0, 0.0, 0.1044], ["Ga", 0.1667, 0.3333, 0.1044], ["Ga", 0.3333, 0.6667, 0.1044], ["Ga", 0.3333, 0.1667, 0.1044], ["Ga", 0.5, 0.5, 0.1044], ["Ga", 0.6667, 0.8333, 0.1044], ["Ga", 0.5, 0.0, 0.1044], ["Ga", 0.6667, 0.3333, 0.1044], ["Ga", 0.8333, 0.6667, 0.1044], ["Ga", 0.8333, 0.1667, 0.1044], ["N", 0.1667, 0.6667, 0.1173], ["N", 0.3333, 1.0, 0.1173], ["N", 0.1667, 0.1667, 0.1173], ["N", 0.3333, 0.5, 0.1173], ["N", 0.5, 0.8333, 0.1173], ["N", 0.5, 0.3333, 0.1173], ["N", 0.6667, 0.6667, 0.1173], ["N", 0.8333, 1.0, 0.1173], ["N", 0.6667, 0.1667, 0.1173], ["N", 0.8333, 0.5, 0.1173], ["N", 0.0, 0.8333, 0.1173], ["N", 1.0, 0.3333, 0.1173], ["Ga", 0.1667, 0.6667, 0.1567], ["Ga", 0.3333, 1.0, 0.1567], ["Ga", 0.1667, 0.1667, 0.1567], ["Ga", 0.3333, 0.5, 0.1567], ["Ga", 0.5, 0.8333, 0.1567], ["Ga", 0.5, 0.3333, 0.1567], ["Ga", 0.6667, 0.6667, 0.1567], ["Ga", 0.8333, 1.0, 0.1567], ["Ga", 0.6667, 0.1667, 0.1567], ["Ga", 0.8333, 0.5, 0.1567], ["Ga", 0.0, 0.8333, 0.1567], ["Ga", 1.0, 0.3333, 0.1567], ["N", 0.0, 0.5, 0.1695], ["N", 0.1667, 0.8333, 0.1695], ["N", 0.0, 0.0, 0.1695], ["N", 0.1667, 0.3333, 0.1695], ["N", 0.3333, 0.6667, 0.1695], ["N", 0.3333, 0.1667, 0.1695], ["N", 0.5, 0.5, 0.1695], ["N", 0.6667, 0.8333, 0.1695], ["N", 0.5, 0.0, 0.1695], ["N", 0.6667, 0.3333, 0.1695], ["N", 0.8333, 0.6667, 0.1695], ["N", 0.8333, 0.1667, 0.1695], ["Ga", 0.0, 0.5, 0.2089], ["Ga", 0.1667, 0.8333, 0.2089], ["Ga", 0.0, 0.0, 0.2089], ["Ga", 0.1667, 0.3333, 0.2089], ["Ga", 0.3333, 0.6667, 0.2089], ["Ga", 0.3333, 0.1667, 0.2089], ["Ga", 0.5, 0.5, 0.2089], ["Ga", 0.6667, 0.8333, 0.2089], ["Ga", 0.5, 0.0, 0.2089], ["Ga", 0.6667, 0.3333, 0.2089], ["Ga", 0.8333, 0.6667, 0.2089], ["Ga", 0.8333, 0.1667, 0.2089], ["N", 0.1667, 0.6667, 0.2217], ["N", 0.3333, 1.0, 0.2217], ["N", 0.1667, 0.1667, 0.2217], ["N", 0.3333, 0.5, 0.2217], ["N", 0.5, 0.8333, 0.2217], ["N", 0.5, 0.3333, 0.2217], ["N", 0.6667, 0.6667, 0.2217], ["N", 0.8333, 1.0, 0.2217], ["N", 0.6667, 0.1667, 0.2217], ["N", 0.8333, 0.5, 0.2217], ["N", 0.0, 0.8333, 0.2217], ["N", 1.0, 0.3333, 0.2217], ["H", 0.3333, 1.0, 0.2422], ["H", 0.1667, 0.1667, 0.2422], ["H", 0.3333, 0.5, 0.2422], ["H", 0.5, 0.8333, 0.2422], ["H", 0.6667, 0.6667, 0.2422], ["H", 0.6667, 0.1667, 0.2422], ["H", 0.8333, 0.5, 0.2422], ["H", 0.0, 0.8333, 0.2422], ["H", 1.0, 0.3333, 0.2422], ["Sr", 0.4593, 0.6573, 0.8166], ["O", 0.5931, 0.7246, 0.8642], ["O", 0.6357, 0.1283, 0.6584], ["Sr", 0.7534, 0.5253, 0.7841], ["Si", 0.0219, 0.0432, 0.8657], ["Sr", 0.9933, 0.1343, 0.9279], ["O", 0.8062, 0.6404, 0.7335], ["N", 0.9904, 0.1576, 0.7057], ["Sr", 0.0513, 0.3965, 0.6874], ["O", 0.2017, 0.6303, 0.6432], ["O", 0.4946, 0.7808, 0.6695], ["O", 0.4692, 0.7267, 0.9079], ["Si", 0.4666, 0.6993, 0.6981], ["Si", 0.4681, 0.3664, 0.82], ["N", 0.4993, 0.2869, 0.847], ["O", 0.0779, 0.8077, 0.6955], ["N", 0.6195, 0.3091, 0.6044], ["Sr", 0.0392, 0.8444, 0.7413], ["Sr", 0.6783, 0.0682, 0.7927], ["N", 0.3367, 0.1599, 0.9619], ["O", 0.5972, 0.5306, 0.8182], ["Sr", 0.6063, 0.4725, 0.8813], ["O", 0.9132, 0.4022, 0.8641], ["N", 0.6135, 0.6997, 0.7092], ["Si", 0.199, 0.0828, 0.6211], ["O", 0.0242, 0.5302, 0.6], ["O", 0.1404, 0.6044, 0.9251], ["Si", 0.1991, 0.0021, 0.951], ["Si", 0.9531, 0.8032, 0.6206], ["Si", 0.3962, 0.8493, 0.7533], ["O", 0.1062, 0.1491, 0.6337], ["O", 0.0685, 0.9506, 0.6031], ["O", 0.688, 0.8635, 0.9621], ["Sr", 0.0365, 0.6366, 0.879], ["N", 0.0347, 0.9748, 0.9586], ["O", 0.8212, 0.1456, 0.9643], ["Si", 0.9129, 0.4298, 0.8313], ["Sr", 0.463, 0.051, 0.6197], ["Si", 0.0461, 0.2482, 0.6203], ["N", 0.2708, 0.7864, 0.5959], ["O", 0.7033, 0.0224, 0.9203], ["O", 0.2011, 0.8638, 0.9662], ["Sr", 0.0719, 0.2265, 0.7995], ["Sr", 0.4298, 0.1476, 0.7475], ["Si", 0.4918, 0.3, 0.9494], ["N", 0.27, 0.8896, 0.7588], ["O", 0.705, 0.8601, 0.8127], ["O", 0.8409, 0.6442, 0.9012], ["O", 0.132, 0.1678, 0.8858], ["Sr", 0.2759, 0.8299, 0.6758], ["N", 0.3381, 0.1887, 0.6024], ["N", 0.8141, 0.3979, 0.6799], ["O", 0.8348, 0.7007, 0.6004], ["Sr", 0.7378, 0.2783, 0.9252], ["Sr", 0.7395, 0.9544, 0.6408], ["O", 0.503, 0.2659, 0.7975], ["O", 0.8972, 0.1573, 0.603], ["Sr", 0.3573, 0.8309, 0.9335], ["O", 0.4975, 0.4467, 0.9626], ["O", 0.2694, 0.2108, 0.7183], ["O", 0.0392, 0.4097, 0.8188], ["O", 0.6078, 0.8255, 0.6041], ["Sr", 0.139, 0.8331, 0.8083], ["Sr", 0.3617, 0.5067, 0.9348], ["O", 0.9984, 0.2994, 0.6459], ["Si", 0.6684, 0.2476, 0.681], ["Sr", 0.4637, 0.3919, 0.6931], ["Sr", 0.8352, 0.3721, 0.6291], ["Si", 0.5863, 0.2323, 0.826], ["O", 0.9728, 0.1199, 0.8435], ["O", 0.5443, 0.0025, 0.9635], ["O", 0.981, 0.3417, 0.9184], ["O", 0.8944, 0.8455, 0.6467], ["O", 0.6971, 0.7739, 0.7608], ["O", 0.5497, 0.0717, 0.8318], ["Sr", 0.7463, 0.9771, 0.7287], ["Sr", 0.343, 0.5293, 0.7489], ["O", 0.0817, 0.9457, 0.8532], ["Sr", 0.8193, 0.7467, 0.8408], ["O", 0.2503, 0.0173, 0.6448], ["O", 0.5446, 0.2122, 0.7019], ["O", 0.3647, 0.674, 0.9639], ["O", 0.9609, 0.4819, 0.963], ["Si", 0.1215, 0.1934, 0.729], ["O", 0.4799, 0.3703, 0.6461], ["O", 0.5515, 0.9979, 0.7522], ["O", 0.32, 0.6574, 0.8595], ["O", 0.4041, 0.7734, 0.7212], ["O", 0.3975, 0.7363, 0.7749], ["O", 0.1391, 0.3826, 0.9598], ["O", 0.8782, 0.9473, 0.8832], ["O", 0.2093, 0.9534, 0.9202], ["Si", 0.0617, 0.456, 0.9418], ["O", 0.0432, 0.7302, 0.6311], ["O", 0.5455, 0.4991, 0.749], ["N", 0.5164, 0.2994, 0.9164], ["O", 0.1479, 0.2994, 0.7533], ["O", 0.1719, 0.3634, 0.602], ["Si", 0.8082, 0.8719, 0.7863], ["Sr", 0.3287, 0.1308, 0.8846], ["Sr", 0.1348, 0.3768, 0.8635], ["Si", 0.6844, 0.004, 0.9526], ["Si", 0.1402, 0.6684, 0.6169], ["Sr", 0.852, 0.6465, 0.6836], ["O", 0.8603, 0.0331, 0.7763], ["Si", 0.4916, 0.345, 0.6142], ["Sr", 0.718, 0.7896, 0.9143], ["O", 0.9549, 0.6007, 0.8297], ["O", 0.324, 0.3683, 0.8157], ["Sr", 0.9806, 0.7073, 0.9415], ["O", 0.3339, 0.5359, 0.697], ["O", 0.4938, 0.4808, 0.5999], ["O", 0.6328, 0.3118, 0.9649], ["Si", 0.6658, 0.6511, 0.7373], ["Si", 0.4362, 0.6512, 0.8786], ["N", 0.756, 0.3254, 0.8155], ["Sr", 0.7148, 0.9971, 0.8579], ["Sr", 0.4078, 0.6073, 0.628], ["O", 0.3843, 0.4865, 0.8848], ["N", 0.9184, 0.8129, 0.7929], ["Sr", 0.0879, 0.0216, 0.679], ["N", 0.9878, 0.0271, 0.7242]]}, "structure_after_r2scan": {"lattice_angstrom": [[9.567, 5.524, 0.0], [-9.567, 5.524, 0.0], [0.0, 0.0, 49.737]], "sites_fractional": [["Ga", 0.0003, 0.5025, 0.5629], ["Ga", 0.1793, 0.83, 0.5642], ["Ga", 0.0053, 0.9933, 0.5622], ["Ga", 0.1719, 0.3425, 0.5644], ["Ga", 0.3258, 0.686, 0.5647], ["Ga", 0.3358, 0.1711, 0.5639], ["Ga", 0.5005, 0.5018, 0.5629], ["Ga", 0.6545, 0.8256, 0.5684], ["Ga", 0.508, 0.0048, 0.5627], ["Ga", 0.66, 0.3311, 0.567], ["Ga", 0.8319, 0.6674, 0.5634], ["Ga", 0.845, 0.1645, 0.5656], ["N", 0.1593, 0.6615, 0.5477], ["N", 0.3366, 0.0047, 0.551], ["N", 0.1651, 0.1688, 0.5521], ["N", 0.335, 0.5128, 0.5529], ["N", 0.4998, 0.8354, 0.5506], ["N", 0.4991, 0.3344, 0.55], ["N", 0.6662, 0.6698, 0.5515], ["N", 0.8332, 0.9915, 0.5538], ["N", 0.6802, 0.1729, 0.5524], ["N", 0.8288, 0.4977, 0.5524], ["N", 0.0078, 0.8301, 0.5512], ["N", 0.0018, 0.3343, 0.5517], ["Ga", 0.1661, 0.666, 0.5103], ["Ga", 0.3334, 0.0005, 0.5118], ["Ga", 0.167, 0.1675, 0.512], ["Ga", 0.3337, 0.5028, 0.5127], ["Ga", 0.5001, 0.8328, 0.5118], ["Ga", 0.5006, 0.3334, 0.5117], ["Ga", 0.6665, 0.6678, 0.5123], ["Ga", 0.8318, 0.9979, 0.5129], ["Ga", 0.6692, 0.1687, 0.5125], ["Ga", 0.8321, 0.499, 0.5126], ["Ga", 0.0014, 0.832, 0.5118], ["Ga", 0.0, 0.3336, 0.5122], ["N", 0.0, 0.5, 0.499], ["N", 0.1667, 0.8333, 0.499], ["N", 0.0, 0.0, 0.499], ["N", 0.1667, 0.3333, 0.499], ["N", 0.3333, 0.6667, 0.499], ["N", 0.3333, 0.1667, 0.499], ["N", 0.5, 0.5, 0.499], ["N", 0.6667, 0.8333, 0.499], ["N", 0.5, 0.0, 0.499], ["N", 0.6667, 0.3333, 0.499], ["N", 0.8333, 0.6667, 0.499], ["N", 0.8333, 0.1667, 0.499], ["Ga", 0.0, 0.5, 0.4597], ["Ga", 0.1667, 0.8333, 0.4597], ["Ga", 0.0, 0.0, 0.4597], ["Ga", 0.1667, 0.3333, 0.4597], ["Ga", 0.3333, 0.6667, 0.4597], ["Ga", 0.3333, 0.1667, 0.4597], ["Ga", 0.5, 0.5, 0.4597], ["Ga", 0.6667, 0.8333, 0.4597], ["Ga", 0.5, 0.0, 0.4597], ["Ga", 0.6667, 0.3333, 0.4597], ["Ga", 0.8333, 0.6667, 0.4597], ["Ga", 0.8333, 0.1667, 0.4597], ["N", 0.1667, 0.6667, 0.4468], ["N", 0.3333, 1.0, 0.4468], ["N", 0.1667, 0.1667, 0.4468], ["N", 0.3333, 0.5, 0.4468], ["N", 0.5, 0.8333, 0.4468], ["N", 0.5, 0.3333, 0.4468], ["N", 0.6667, 0.6667, 0.4468], ["N", 0.8333, 1.0, 0.4468], ["N", 0.6667, 0.1667, 0.4468], ["N", 0.8333, 0.5, 0.4468], ["N", 0.0, 0.8333, 0.4468], ["N", 1.0, 0.3333, 0.4468], ["Ga", 0.1667, 0.6667, 0.4075], ["Ga", 0.3333, 1.0, 0.4075], ["Ga", 0.1667, 0.1667, 0.4075], ["Ga", 0.3333, 0.5, 0.4075], ["Ga", 0.5, 0.8333, 0.4075], ["Ga", 0.5, 0.3333, 0.4075], ["Ga", 0.6667, 0.6667, 0.4075], ["Ga", 0.8333, 1.0, 0.4075], ["Ga", 0.6667, 0.1667, 0.4075], ["Ga", 0.8333, 0.5, 0.4075], ["Ga", 0.0, 0.8333, 0.4075], ["Ga", 1.0, 0.3333, 0.4075], ["N", 0.0, 0.5, 0.3946], ["N", 0.1667, 0.8333, 0.3946], ["N", 0.0, 0.0, 0.3946], ["N", 0.1667, 0.3333, 0.3946], ["N", 0.3333, 0.6667, 0.3946], ["N", 0.3333, 0.1667, 0.3946], ["N", 0.5, 0.5, 0.3946], ["N", 0.6667, 0.8333, 0.3946], ["N", 0.5, 0.0, 0.3946], ["N", 0.6667, 0.3333, 0.3946], ["N", 0.8333, 0.6667, 0.3946], ["N", 0.8333, 0.1667, 0.3946], ["Ga", 0.0, 0.5, 0.3552], ["Ga", 0.1667, 0.8333, 0.3552], ["Ga", 0.0, 0.0, 0.3552], ["Ga", 0.1667, 0.3333, 0.3552], ["Ga", 0.3333, 0.6667, 0.3552], ["Ga", 0.3333, 0.1667, 0.3552], ["Ga", 0.5, 0.5, 0.3552], ["Ga", 0.6667, 0.8333, 0.3552], ["Ga", 0.5, 0.0, 0.3552], ["Ga", 0.6667, 0.3333, 0.3552], ["Ga", 0.8333, 0.6667, 0.3552], ["Ga", 0.8333, 0.1667, 0.3552], ["N", 0.1667, 0.6667, 0.3424], ["N", 0.3333, 1.0, 0.3424], ["N", 0.1667, 0.1667, 0.3424], ["N", 0.3333, 0.5, 0.3424], ["N", 0.5, 0.8333, 0.3424], ["N", 0.5, 0.3333, 0.3424], ["N", 0.6667, 0.6667, 0.3424], ["N", 0.8333, 1.0, 0.3424], ["N", 0.6667, 0.1667, 0.3424], ["N", 0.8333, 0.5, 0.3424], ["N", 0.0, 0.8333, 0.3424], ["N", 1.0, 0.3333, 0.3424], ["H", 0.3333, 1.0, 0.3219], ["H", 0.1667, 0.1667, 0.3219], ["H", 0.3333, 0.5, 0.3219], ["H", 0.5, 0.8333, 0.3219], ["H", 0.6667, 0.6667, 0.3219], ["H", 0.6667, 0.1667, 0.3219], ["H", 0.8333, 0.5, 0.3219], ["H", 0.0, 0.8333, 0.3219], ["H", 1.0, 0.3333, 0.3219], ["Ga", 0.9925, 0.4983, 0.0005], ["Ga", 0.1695, 0.834, 0.0023], ["Ga", 0.002, 0.9949, 0.9953], ["Ga", 0.1619, 0.3379, 0.9984], ["Ga", 0.3364, 0.6688, 0.9992], ["Ga", 0.3302, 0.1653, 0.0004], ["Ga", 0.4966, 0.4903, 0.9993], ["Ga", 0.6659, 0.8305, 0.9996], ["Ga", 0.504, 0.001, 1.0], ["Ga", 0.6609, 0.3302, 0.0021], ["Ga", 0.8326, 0.6666, 0.9989], ["Ga", 0.8335, 0.163, 0.0015], ["N", 0.1644, 0.6626, 0.0125], ["N", 0.3386, 0.0014, 0.0135], ["N", 0.1616, 0.1691, 0.0112], ["N", 0.3319, 0.4973, 0.0116], ["N", 0.5031, 0.8352, 0.0132], ["N", 0.4949, 0.3292, 0.0146], ["N", 0.6616, 0.6622, 0.0116], ["N", 0.8365, 0.9956, 0.012], ["N", 0.6686, 0.1662, 0.0134], ["N", 0.8283, 0.498, 0.0134], ["N", 0.0007, 0.8331, 0.0132], ["N", 0.9973, 0.3334, 0.0125], ["Ga", 0.1667, 0.6662, 0.052], ["Ga", 0.3349, 0.001, 0.0524], ["Ga", 0.165, 0.1668, 0.051], ["Ga", 0.3331, 0.4992, 0.0514], ["Ga", 0.5006, 0.8338, 0.0521], ["Ga", 0.4988, 0.3329, 0.0529], ["Ga", 0.6659, 0.6661, 0.0517], ["Ga", 0.8347, 0.9987, 0.0515], ["Ga", 0.6666, 0.1662, 0.0525], ["Ga", 0.8329, 0.5004, 0.0524], ["Ga", 0.9996, 0.834, 0.052], ["Ga", 0.0002, 0.3335, 0.0522], ["N", 0.0, 0.5, 0.0651], ["N", 0.1667, 0.8333, 0.0651], ["N", 0.0, 0.0, 0.0651], ["N", 0.1667, 0.3333, 0.0651], ["N", 0.3333, 0.6667, 0.0651], ["N", 0.3333, 0.1667, 0.0651], ["N", 0.5, 0.5, 0.0651], ["N", 0.6667, 0.8333, 0.0651], ["N", 0.5, 0.0, 0.0651], ["N", 0.6667, 0.3333, 0.0651], ["N", 0.8333, 0.6667, 0.0651], ["N", 0.8333, 0.1667, 0.0651], ["Ga", 0.0, 0.5, 0.1044], ["Ga", 0.1667, 0.8333, 0.1044], ["Ga", 0.0, 0.0, 0.1044], ["Ga", 0.1667, 0.3333, 0.1044], ["Ga", 0.3333, 0.6667, 0.1044], ["Ga", 0.3333, 0.1667, 0.1044], ["Ga", 0.5, 0.5, 0.1044], ["Ga", 0.6667, 0.8333, 0.1044], ["Ga", 0.5, 0.0, 0.1044], ["Ga", 0.6667, 0.3333, 0.1044], ["Ga", 0.8333, 0.6667, 0.1044], ["Ga", 0.8333, 0.1667, 0.1044], ["N", 0.1667, 0.6667, 0.1173], ["N", 0.3333, 1.0, 0.1173], ["N", 0.1667, 0.1667, 0.1173], ["N", 0.3333, 0.5, 0.1173], ["N", 0.5, 0.8333, 0.1173], ["N", 0.5, 0.3333, 0.1173], ["N", 0.6667, 0.6667, 0.1173], ["N", 0.8333, 1.0, 0.1173], ["N", 0.6667, 0.1667, 0.1173], ["N", 0.8333, 0.5, 0.1173], ["N", 0.0, 0.8333, 0.1173], ["N", 1.0, 0.3333, 0.1173], ["Ga", 0.1667, 0.6667, 0.1567], ["Ga", 0.3333, 1.0, 0.1567], ["Ga", 0.1667, 0.1667, 0.1567], ["Ga", 0.3333, 0.5, 0.1567], ["Ga", 0.5, 0.8333, 0.1567], ["Ga", 0.5, 0.3333, 0.1567], ["Ga", 0.6667, 0.6667, 0.1567], ["Ga", 0.8333, 1.0, 0.1567], ["Ga", 0.6667, 0.1667, 0.1567], ["Ga", 0.8333, 0.5, 0.1567], ["Ga", 0.0, 0.8333, 0.1567], ["Ga", 1.0, 0.3333, 0.1567], ["N", 0.0, 0.5, 0.1695], ["N", 0.1667, 0.8333, 0.1695], ["N", 0.0, 0.0, 0.1695], ["N", 0.1667, 0.3333, 0.1695], ["N", 0.3333, 0.6667, 0.1695], ["N", 0.3333, 0.1667, 0.1695], ["N", 0.5, 0.5, 0.1695], ["N", 0.6667, 0.8333, 0.1695], ["N", 0.5, 0.0, 0.1695], ["N", 0.6667, 0.3333, 0.1695], ["N", 0.8333, 0.6667, 0.1695], ["N", 0.8333, 0.1667, 0.1695], ["Ga", 0.0, 0.5, 0.2089], ["Ga", 0.1667, 0.8333, 0.2089], ["Ga", 0.0, 0.0, 0.2089], ["Ga", 0.1667, 0.3333, 0.2089], ["Ga", 0.3333, 0.6667, 0.2089], ["Ga", 0.3333, 0.1667, 0.2089], ["Ga", 0.5, 0.5, 0.2089], ["Ga", 0.6667, 0.8333, 0.2089], ["Ga", 0.5, 0.0, 0.2089], ["Ga", 0.6667, 0.3333, 0.2089], ["Ga", 0.8333, 0.6667, 0.2089], ["Ga", 0.8333, 0.1667, 0.2089], ["N", 0.1667, 0.6667, 0.2217], ["N", 0.3333, 1.0, 0.2217], ["N", 0.1667, 0.1667, 0.2217], ["N", 0.3333, 0.5, 0.2217], ["N", 0.5, 0.8333, 0.2217], ["N", 0.5, 0.3333, 0.2217], ["N", 0.6667, 0.6667, 0.2217], ["N", 0.8333, 1.0, 0.2217], ["N", 0.6667, 0.1667, 0.2217], ["N", 0.8333, 0.5, 0.2217], ["N", 0.0, 0.8333, 0.2217], ["N", 1.0, 0.3333, 0.2217], ["H", 0.3333, 1.0, 0.2422], ["H", 0.1667, 0.1667, 0.2422], ["H", 0.3333, 0.5, 0.2422], ["H", 0.5, 0.8333, 0.2422], ["H", 0.6667, 0.6667, 0.2422], ["H", 0.6667, 0.1667, 0.2422], ["H", 0.8333, 0.5, 0.2422], ["H", 0.0, 0.8333, 0.2422], ["H", 1.0, 0.3333, 0.2422], ["Sr", 0.4714, 0.65, 0.816], ["O", 0.5895, 0.687, 0.865], ["O", 0.6412, 0.1162, 0.6581], ["Sr", 0.7623, 0.5167, 0.7848], ["Si", 0.0242, 0.0376, 0.8633], ["Sr", 0.0017, 0.1472, 0.9269], ["O", 0.8048, 0.618, 0.7323], ["N", 0.9837, 0.1348, 0.7036], ["Sr", 0.0429, 0.3778, 0.6899], ["O", 0.2085, 0.6376, 0.6427], ["O", 0.4993, 0.7704, 0.6693], ["O", 0.4628, 0.7285, 0.905], ["Si", 0.4718, 0.6866, 0.6977], ["Si", 0.4646, 0.3475, 0.8188], ["N", 0.5049, 0.278, 0.8462], ["O", 0.0746, 0.7904, 0.6948], ["N", 0.6213, 0.3092, 0.6042], ["Sr", 0.0385, 0.8283, 0.7414], ["Sr", 0.66, 0.0255, 0.7932], ["N", 0.3303, 0.1564, 0.9622], ["O", 0.5889, 0.5104, 0.8145], ["Sr", 0.5929, 0.4604, 0.8816], ["O", 0.9092, 0.3404, 0.8579], ["N", 0.6198, 0.6877, 0.708], ["Si", 0.1982, 0.081, 0.6208], ["O", 0.0246, 0.5272, 0.6002], ["O", 0.1399, 0.602, 0.9248], ["Si", 0.1923, 0.0018, 0.9509], ["Si", 0.9511, 0.8002, 0.62], ["Si", 0.403, 0.8429, 0.7519], ["O", 0.1039, 0.1458, 0.6333], ["O", 0.0684, 0.948, 0.6026], ["O", 0.6826, 0.8562, 0.9613], ["Sr", 0.0052, 0.5595, 0.8804], ["N", 0.0305, 0.9815, 0.9577], ["O", 0.8217, 0.1412, 0.9639], ["Si", 0.9111, 0.3952, 0.8263], ["Sr", 0.4603, 0.0469, 0.622], ["Si", 0.049, 0.2498, 0.6204], ["N", 0.2652, 0.7848, 0.595], ["O", 0.7095, 0.0205, 0.9195], ["O", 0.1926, 0.8621, 0.9656], ["Sr", 0.0653, 0.1971, 0.7943], ["Sr", 0.4346, 0.1393, 0.7473], ["Si", 0.4822, 0.297, 0.9498], ["N", 0.2734, 0.8785, 0.7562], ["O", 0.7074, 0.836, 0.8119], ["O", 0.837, 0.6288, 0.896], ["O", 0.1317, 0.1624, 0.8835], ["Sr", 0.2817, 0.8183, 0.679], ["N", 0.3378, 0.1864, 0.6021], ["N", 0.8126, 0.3837, 0.6799], ["O", 0.8333, 0.7012, 0.5994], ["Sr", 0.7205, 0.2635, 0.9295], ["Sr", 0.7251, 0.9356, 0.6421], ["O", 0.4926, 0.241, 0.797], ["O", 0.8988, 0.1647, 0.6033], ["Sr", 0.351, 0.8316, 0.9328], ["O", 0.4847, 0.4424, 0.9623], ["O", 0.2653, 0.1917, 0.7174], ["O", 0.0359, 0.384, 0.811], ["O", 0.6036, 0.8128, 0.604], ["Sr", 0.1338, 0.8105, 0.8104], ["Sr", 0.3575, 0.5152, 0.9352], ["O", 0.0151, 0.3127, 0.646], ["Si", 0.6674, 0.2327, 0.681], ["Sr", 0.4591, 0.3751, 0.6935], ["Sr", 0.8353, 0.3618, 0.6293], ["Si", 0.5836, 0.2152, 0.8247], ["O", 0.9822, 0.1132, 0.8397], ["O", 0.5477, 0.0047, 0.962], ["O", 0.9605, 0.3478, 0.9175], ["O", 0.8903, 0.8397, 0.646], ["O", 0.6932, 0.7414, 0.761], ["O", 0.5494, 0.0577, 0.833], ["Sr", 0.7442, 0.9551, 0.7285], ["Sr", 0.3447, 0.5216, 0.7493], ["O", 0.0845, 0.9395, 0.8518], ["Sr", 0.821, 0.7418, 0.8442], ["O", 0.2459, 0.013, 0.6444], ["O", 0.5373, 0.1925, 0.7002], ["O", 0.3595, 0.6802, 0.9639], ["O", 0.9574, 0.4835, 0.963], ["Si", 0.1176, 0.1783, 0.7267], ["O", 0.4779, 0.3671, 0.6457], ["O", 0.5568, 0.9923, 0.75], ["O", 0.3245, 0.6378, 0.8555], ["O", 0.4107, 0.7618, 0.7206], ["O", 0.415, 0.7398, 0.7744], ["O", 0.1306, 0.3778, 0.9576], ["O", 0.8751, 0.9453, 0.8795], ["O", 0.2041, 0.9559, 0.92], ["Si", 0.053, 0.4551, 0.9414], ["O", 0.0375, 0.7244, 0.6305], ["O", 0.5361, 0.4729, 0.7446], ["N", 0.5097, 0.2901, 0.9169], ["O", 0.1412, 0.2944, 0.7488], ["O", 0.1754, 0.3618, 0.6016], ["Si", 0.8065, 0.8463, 0.7859], ["Sr", 0.3255, 0.1186, 0.8839], ["Sr", 0.1658, 0.3648, 0.854], ["Si", 0.6861, 0.9992, 0.9521], ["Si", 0.1399, 0.6683, 0.6169], ["Sr", 0.8488, 0.6308, 0.6831], ["O", 0.8502, 0.0038, 0.7744], ["Si", 0.4917, 0.3419, 0.6139], ["Sr", 0.7134, 0.7926, 0.9117], ["O", 0.9534, 0.5643, 0.8289], ["O", 0.3161, 0.3438, 0.8159], ["Sr", 0.9753, 0.7096, 0.9385], ["O", 0.3368, 0.5252, 0.6961], ["O", 0.4933, 0.4772, 0.5995], ["O", 0.621, 0.3095, 0.9662], ["Si", 0.6638, 0.6276, 0.7359], ["Si", 0.4327, 0.6368, 0.8776], ["N", 0.7498, 0.298, 0.8118], ["Sr", 0.7597, 0.0739, 0.8606], ["Sr", 0.3988, 0.5851, 0.6303], ["O", 0.3699, 0.4727, 0.8866], ["N", 0.9236, 0.7951, 0.792], ["Sr", 0.08, 0.001, 0.6783], ["N", 0.9853, 0.0104, 0.7233]]}, "definitions": "The barrier for holes is the channel's valence edge less the insulator's, and that for electrons is the insulator's conduction edge less the channel's. By our own rule, the glass's valence edge passes over one filled level for every 20 anions, which in oxides usually puts it 0.2 to 0.7 eV under the highest, and with nitrogen can put it further. Its conduction edge passes over up to as many empty levels that are spread over fewer than ten atoms.", "run_times": ["r²SCAN and HSE06 on the channel's crystal (4 atoms): 11 s on 16 vCPUs (Intel Xeon).", "melt, quench and vibrations of the glass with PET-MAD, 6 runs (109 atoms): 2,587 to 2,991 s each on 4 vCPUs (AMD EPYC).", "r²SCAN relaxation of the glass in the DFT code, 6 runs (109 atoms): 108 to 742 s each on 16 vCPUs (AMD EPYC, Intel Xeon).", "levels of the glass in the DFT code, once with HSE06 and twice with dielectric-dependent PBE0, 6 runs (109 atoms): 178 to 311 s each on 16 vCPUs (AMD EPYC).", "melt and quench of the insulator on the channel with PET-MAD, 10 runs (290 atoms): 871 to 2,170 s each on 16 vCPUs (AMD EPYC, Intel Xeon).", "r²SCAN relaxation of the stack in the DFT code, 10 runs (380 atoms): 400 to 1,351 s each on 16 vCPUs (AMD EPYC, Intel Xeon)."]}